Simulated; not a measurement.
{"formula": "Sr2FeHfO6", "space_group": "C2/m", "property": "relaxed structure and formation energy", "method": {"name": "r²SCAN+U (U = 2.5 eV on Fe)", "program": "dft", "known_error": "On oxides and halides with a U in our tests, it missed measured formation enthalpies by 0.03 eV per atom and volumes by 1% on average. Its competing phases and elements may have used any of our builds. Put on one zero, their energies agreed within 0.13 meV per atom in nine of ten, but about one magnetic run in fifty ended in another state."}, "notes": ["DFT took every step of the relaxation. No distortion of lower symmetry was looked for, except any that an order of spins or orbitals brings, so the crystal may be unstable against one.", "The values with spin–orbit coupling rest on a further run, with no atom moved and the spins started along c. All the others leave it out.", "The hull is built from a list of measured and predicted phases of these elements, in the same method. Most of those were relaxed by a learned potential and then loosely by DFT, which in a few left the potential's cell as it was.", "The energies of the metals with a U, and of O₂, F₂ and Cl₂, each have a shift that is fitted to measured formation enthalpies.", "A label such as Sr1 counts that element's sites, in the structure's order.", "The formation energy is relative to fcc Sr (ferromagnetic in r²SCAN, unlike the real metal; the moments lower that metal by about 8 meV per Sr atom), Fe's fitted energy, hcp Hf and O₂'s fitted energy.", "r²SCAN+U can choose the wrong magnetic order, or give one to a crystal that really has none."], "caution": "Some of these results are doubtful; see the notes after them.", "values": {"formation_energy_eV_per_atom": -2.94, "energy_above_hull_meV_per_atom": 49, "band_gap_eV": 0.0, "states_at_fermi_level_per_eV_per_atom": 0.04, "unenhanced_sommerfeld_coefficient_mJ_per_K2_per_mol_of_atoms": 0.09, "density_g_per_cm3": 6.67, "volume_Å3_per_atom": 12.58, "magnetic_order": "antiferromagnetic", "kind_of_order_is_decided_in_this_method": true, "net_moment_μB_per_formula_unit": 0.0, "formation_energy_with_spin_orbit_eV_per_atom": -2.94, "band_gap_with_spin_orbit_eV": 0.0, "states_at_fermi_level_with_spin_orbit_per_eV_per_atom": 0.03, "dimensions_of_bonding": 3, "is_polar": false, "nearest_neighbours_Å": {"Fe–O": 1.88, "Hf–O": 2.0, "Sr–O": 2.51}, "neighbours": {"Sr1 and Sr2": "12 O at 2.51 to 3.15 Å [SrO₁₂ cuboctahedron]", "Fe1 and Fe2": "6 O at 1.88 to 2.03 Å [FeO₆ octahedron]", "Hf": "6 O at 2.00 to 2.11 Å [HfO₆ octahedron]", "O1": "1 Hf at 2.00 Å, 1 Fe at 2.03 Å (Hf–O–Fe 162°) and 4 Sr (1 at 2.51, 2 at 2.83 and 1 at 3.15 Å)", "O2 and O4": "1 Fe at 1.88 to 1.98 Å, 1 Hf at 2.03 to 2.11 Å (Fe–O–Hf 169 to 173°) and 4 Sr at 2.65 to 2.96 Å", "O3": "1 Fe at 1.90 Å, 1 Hf at 2.08 Å (Fe–O–Hf 166°) and 4 Sr (2 at 2.65 to 2.67 and 2 at 3.00 to 3.03 Å)"}, "shortest_distances_of_other_pairs_Å": {"Sr–Fe": 3.4, "Sr–Hf": 3.42, "Sr–Sr": 3.89, "Fe–Hf": 3.95}, "lowest_mixture_of_other_formulas": [{"formula": "SrFeO3", "space_group": "Pm-3m", "share_of_atoms": 0.5, "formation_energy_eV_per_atom": -2.236, "structure_is_from": "the Materials Project"}, {"formula": "SrHfO3", "space_group": "Pnma", "share_of_atoms": 0.5, "formation_energy_eV_per_atom": -3.741, "structure_is_from": "the Materials Project"}], "energy_above_that_mixture_meV_per_atom": 49}, "structure": {"cell": {"a": 9.769, "b": 5.612, "c": 9.728, "beta": 109.34}, "sites": [["Sr", "4i", 0.122, 0, 0.3776], ["Sr", "4i", 0.3752, 0, 0.1301], ["Fe", "2a", 0, 0, 0], ["Fe", "2d", 0, 0.5, 0.5], ["Hf", "4i", 0.2537, 0, 0.7529], ["O", "4i", 0.1558, 0, 0.9037], ["O", "4i", 0.3672, 0, 0.6022], ["O", "8j", 0.1019, 0.2384, 0.1336], ["O", "8j", 0.117, 0.2529, 0.6325]], "relaxed_in": "r²SCAN+U (U = 2.5 eV on Fe)", "before_relaxation": {"source": "a calculated one from the Materials Project", "space_group": "C2/m", "cell": {"a": 9.892, "b": 5.664, "c": 9.824, "beta": 109.71}, "sites": [["Sr", "4i", 0.1213, 0, 0.375], ["Sr", "4i", 0.3706, 0, 0.1255], ["Fe", "2a", 0, 0, 0], ["Fe", "2d", 0, 0.5, 0.5], ["Hf", "4i", 0.2557, 0, 0.7499], ["O", "4i", 0.1437, 0, 0.8855], ["O", "4i", 0.3999, 0, 0.6305], ["O", "8j", 0.1089, 0.2379, 0.126], ["O", "8j", 0.1345, 0.2523, 0.6176]]}}, "notes_on_the_results": {"notes": ["The states at the Fermi level are averaged over about 0.1 eV. Its bands overlap so little that this average may be what gives it most of them, so they and the Sommerfeld coefficient are only rough.", "Through its 12 O, each Sr shares faces with 6 Sr, 4 Fe and 4 Hf, and corners with 12 Sr. Through its 6 O, each Fe shares faces with 8 Sr, and corners with 6 Hf. Through its 6 O, Hf shares faces with 8 Sr, and corners with 6 Fe.", "Another structure of this formula, one from the Materials Project in space group Fm-3m, lies 7 meV per atom above the crystal.", "Occupations of the d shells' natural orbitals, out of 1 for each spin, with U = 2.5 eV on Fe: Fe1, majority 1.00 × 2, 0.99, 0.96, 0.76 and minority 0.34, 0.29, 0.15, 0.14, 0.13; Fe2, majority 1.00, 0.99 × 2, 0.97, 0.78 and minority 0.34, 0.29, 0.15, 0.14, 0.12.", "The electrons with a U may settle in several states, and this is the lowest that a search found in this cell.", "Any gap is under 0.05 eV, as the valence and conduction bands touch or nearly do.", "With spin–orbit coupling any gap is at most 0.04 eV.", "The crystal comes out as a metal with its U, which suits insulators: a U favours moments, and an order of charges or orbitals that would open a gap can be missed."]}, "run_times": {"relaxation_and_ground_state": ["The learned potential PET-OMat, first guess at the structure, which DFT may not use (20 atoms): 14 s on 4 vCPUs (AMD EPYC).", "r²SCAN+U single point, 8 runs (20 atoms): from 19 s to 37 s (both of those: 32 k-points, spin-polarised) on 4 vCPUs (AMD EPYC), summing to 3.5 min.", "r²SCAN+U single point, 34 runs (spin-polarised): from 9 s (40 atoms, 12 k-points, light settings) to 2.5 min (40 atoms, 250 k-points) on 16 vCPUs, summing to 21 min.", "r²SCAN+U search for the lowest filling of the orbitals, 5 runs (spin-polarised, light settings): from 19 s to 2.0 min (both of those: 20 atoms, 15 k-points) on 4 vCPUs (AMD EPYC), summing to 4.0 min.", "r²SCAN+U search for the lowest filling of the orbitals (40 atoms, 8 k-points, spin-polarised, light settings): 20 s on 16 vCPUs (AMD EPYC).", "r²SCAN+U relaxation, 10 runs (spin-polarised): from 18 s (20 atoms, 32 k-points, 7 steps) to 2.2 min (40 atoms, 200 k-points, 3 steps) on 16 vCPUs (AMD EPYC), summing to 9.7 min.", "r²SCAN+U single point with band energies, 3 runs (40 atoms, 200 k-points, spin-polarised): from 1.9 min (bands at 53 k-points) to 3.8 min (bands at 163 k-points) on 16 vCPUs (AMD EPYC), summing to 9.2 min.", "r²SCAN+U single point with density of states (40 atoms, 45 k-points, 360-point k-mesh for the density of states, spin-polarised): 2.3 min on 16 vCPUs (AMD EPYC).", "r²SCAN+U+SOC single point with density of states (40 atoms, 45 k-points, 360-point k-mesh for the density of states): 44 min on 16 vCPUs (AMD EPYC).", "r²SCAN+U+SOC single point with band energies (40 atoms, 45 k-points, bands at 16 k-points): 2.1 min on 16 vCPUs (AMD EPYC).", "Together these used 24 vCPU-hours."]}}